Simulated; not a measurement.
{"formula": "KCu4(PO4)3", "space_group": "P-1", "property": "magnetic ordering temperature, exchange couplings and magnons", "method": {"name": "r²SCAN+U (U = 3 eV on Cu) fit to collinear orders' energies, with a classical Monte Carlo", "program": "The DFT code and UppASD 6.0.2", "known_error": "Our tests had too few crystals with such spins to give its error."}, "notes": ["These values belong to the calculated collinear order, which may well not be the real one, and another order would have others.", "The couplings are from the energies of collinear orders, with the relaxed crystal held. 119 runs were made, in cells of up to 80 atoms. The k-meshes have 12 to 27 points.", "Without a U, this fit gave KCuF₃ five times its measured temperature, so with spins on Cu its temperatures may be far too high.", "The model leaves out anisotropy, which can hold a collinear order against a small gain.", "The Curie–Weiss temperature is much rougher than an ordering temperature, and can have the wrong sign where couplings compete.", "A coupling's neighbours are the number of such pairs that an atom of its first site has, on average.", "With the same couplings, quantum spins S would have mean-field and Curie–Weiss temperatures (S + 1)/S times as large as these classical ones.", "With a U the couplings and magnons may still be too strong. Classical spins order too low, which can hide that in the temperature.", "An element's sites are numbered as they come in the structure.", "The remaining notes are on the crystal's structure and ground state.", "In our tests on ten oxides and oxychlorides of divalent Cu, the gap in r²SCAN with a U missed measured ones by 0.4 eV on average, and was from 1.0 too narrow to 0.4 too wide.", "r²SCAN+U can choose the wrong magnetic order, or give one to a crystal that really has none."], "caution": "Some of these results are doubtful; see the notes after them.", "values": {"curie_temperature_K": null, "mean_field_temperature_K": null, "curie_weiss_temperature_K": -21, "model_keeps_the_order": false, "magnon_bandwidth_meV": null, "mean_spins_with_what_they_induce_μB": {"Cu1": 1.0, "Cu2": 1.0, "Cu3": 1.0, "Cu4": 1.0}, "chief_couplings": [{"pair": "Cu2–Cu3", "distance_Å": 2.93, "neighbours": 1, "spins": "opposed", "J_meV": -0.39}, {"pair": "Cu2–Cu3", "distance_Å": 4.89, "neighbours": 1, "spins": "opposed", "J_meV": -0.01}, {"pair": "Cu2–Cu3", "distance_Å": 4.92, "neighbours": 1, "spins": "opposed", "J_meV": -0.44}, {"pair": "Cu2–Cu3", "distance_Å": 5.12, "neighbours": 1, "spins": "opposed", "J_meV": -0.01}, {"pair": "Cu2–Cu3", "distance_Å": 6.11, "neighbours": 1, "spins": "opposed", "J_meV": -0.39}, {"pair": "Cu2–Cu3", "distance_Å": 6.37, "neighbours": 1, "spins": "opposed", "J_meV": -2.1}, {"pair": "Cu2–Cu3", "distance_Å": 6.84, "neighbours": 1, "spins": "opposed", "J_meV": -0.01}, {"pair": "Cu1–Cu4", "distance_Å": 3.14, "neighbours": 1, "spins": "opposed", "J_meV": -1.5}, {"pair": "Cu1–Cu4", "distance_Å": 4.97, "neighbours": 1, "spins": "opposed", "J_meV": 0.11}, {"pair": "Cu1–Cu4", "distance_Å": 5.62, "neighbours": 1, "spins": "opposed", "J_meV": 0.06}, {"pair": "Cu1–Cu4", "distance_Å": 5.68, "neighbours": 1, "spins": "opposed", "J_meV": -0.07}, {"pair": "Cu1–Cu4", "distance_Å": 5.78, "neighbours": 1, "spins": "opposed", "J_meV": 0.03}, {"pair": "Cu1–Cu4", "distance_Å": 6.08, "neighbours": 1, "spins": "opposed", "J_meV": 0.03}, {"pair": "Cu1–Cu4", "distance_Å": 6.19, "neighbours": 1, "spins": "opposed", "J_meV": -3.93}, {"pair": "Cu4–Cu4", "distance_Å": 3.18, "neighbours": 1, "spins": "parallel", "J_meV": -2.79}, {"pair": "Cu4–Cu4", "distance_Å": 5.01, "neighbours": 1, "spins": "parallel", "J_meV": 0.09}, {"pair": "Cu4–Cu4", "distance_Å": 7.2, "neighbours": 1, "spins": "parallel", "J_meV": -0.06}, {"pair": "Cu1–Cu2", "distance_Å": 3.19, "neighbours": 1, "spins": "opposed", "J_meV": -1.16}, {"pair": "Cu1–Cu2", "distance_Å": 3.86, "neighbours": 1, "spins": "opposed", "J_meV": 0.08}, {"pair": "Cu1–Cu2", "distance_Å": 4.41, "neighbours": 1, "spins": "opposed", "J_meV": 0.33}, {"pair": "Cu1–Cu2", "distance_Å": 6.37, "neighbours": 1, "spins": "opposed", "J_meV": -0.97}, {"pair": "Cu3–Cu3", "distance_Å": 3.23, "neighbours": 1, "spins": "parallel", "J_meV": 0.07}, {"pair": "Cu3–Cu3", "distance_Å": 5.13, "neighbours": 1, "spins": "parallel", "J_meV": -0.04}, {"pair": "Cu2–Cu2", "distance_Å": 3.33, "neighbours": 1, "spins": "parallel", "J_meV": 0.17}, {"pair": "Cu2–Cu2", "distance_Å": 4.78, "neighbours": 1, "spins": "parallel", "J_meV": 0.53}, {"pair": "Cu2–Cu2", "distance_Å": 7.29, "neighbours": 1, "spins": "parallel", "J_meV": -0.06}, {"pair": "Cu2–Cu2", "distance_Å": 7.39, "neighbours": 1, "spins": "parallel", "J_meV": 0.04}, {"pair": "Cu2–Cu4", "distance_Å": 3.41, "neighbours": 1, "spins": "parallel", "J_meV": -0.16}, {"pair": "Cu2–Cu4", "distance_Å": 5.24, "neighbours": 1, "spins": "parallel", "J_meV": 0.12}, {"pair": "Cu2–Cu4", "distance_Å": 5.74, "neighbours": 1, "spins": "parallel", "J_meV": 0.11}, {"pair": "Cu2–Cu4", "distance_Å": 5.81, "neighbours": 1, "spins": "parallel", "J_meV": 0.09}, {"pair": "Cu2–Cu4", "distance_Å": 6.66, "neighbours": 1, "spins": "parallel", "J_meV": 0.08}, {"pair": "Cu3–Cu4", "distance_Å": 3.76, "neighbours": 1, "spins": "opposed", "J_meV": 0.04}, {"pair": "Cu3–Cu4", "distance_Å": 4.65, "neighbours": 1, "spins": "opposed", "J_meV": 0.25}, {"pair": "Cu3–Cu4", "distance_Å": 5.22, "neighbours": 1, "spins": "opposed", "J_meV": 0.3}, {"pair": "Cu3–Cu4", "distance_Å": 6.29, "neighbours": 1, "spins": "opposed", "J_meV": -0.06}, {"pair": "Cu3–Cu4", "distance_Å": 6.35, "neighbours": 1, "spins": "opposed", "J_meV": -0.46}, {"pair": "Cu1–Cu3", "distance_Å": 4.74, "neighbours": 1, "spins": "parallel", "J_meV": 0.12}, {"pair": "Cu1–Cu3", "distance_Å": 5.06, "neighbours": 1, "spins": "parallel", "J_meV": 0.1}, {"pair": "Cu1–Cu3", "distance_Å": 5.56, "neighbours": 1, "spins": "parallel", "J_meV": 0.06}, {"pair": "Cu1–Cu3", "distance_Å": 5.6, "neighbours": 1, "spins": "parallel", "J_meV": 0.04}, {"pair": "Cu1–Cu3", "distance_Å": 5.67, "neighbours": 1, "spins": "parallel", "J_meV": 0.05}, {"pair": "Cu1–Cu3", "distance_Å": 5.95, "neighbours": 1, "spins": "parallel", "J_meV": -0.13}, {"pair": "Cu1–Cu3", "distance_Å": 5.97, "neighbours": 1, "spins": "parallel", "J_meV": 0.17}, {"pair": "Cu1–Cu1", "distance_Å": 4.9, "neighbours": 1, "spins": "parallel", "J_meV": 0.18}, {"pair": "Cu1–Cu1", "distance_Å": 5.23, "neighbours": 1, "spins": "parallel", "J_meV": -0.88}, {"pair": "Cu1–Cu1", "distance_Å": 5.9, "neighbours": 1, "spins": "parallel", "J_meV": 0.07}]}, "structure": {"cell": {"a": 7.438, "b": 7.838, "c": 9.47, "alpha": 108.15, "beta": 112.87, "gamma": 92.72}, "sites": [["K", "2i", 0.1944, 0.3665, 0.1741], ["Cu", "2i", 0.1959, 0.8824, 0.2118], ["Cu", "2i", 0.2321, 0.9659, 0.5753], ["Cu", "2i", 0.2309, 0.6006, 0.596], ["Cu", "2i", 0.4744, 0.7077, 0.0522], ["P", "2i", 0.1159, 0.3539, 0.7507], ["P", "2i", 0.2015, 0.9505, 0.888], ["P", "2i", 0.4768, 0.2485, 0.5541], ["O", "2i", 0.0097, 0.6511, 0.1559], ["O", "2i", 0.0162, 0.0383, 0.1564], ["O", "2i", 0.0473, 0.4823, 0.6515], ["O", "2i", 0.0935, 0.1607, 0.6321], ["O", "2i", 0.2291, 0.8519, 0.7289], ["O", "2i", 0.25, 0.8255, 0.9929], ["O", "2i", 0.3186, 0.0711, 0.4472], ["O", "2i", 0.3363, 0.4388, 0.8737], ["O", "2i", 0.3402, 0.1366, 0.9821], ["O", "2i", 0.3661, 0.7545, 0.5174], ["O", "2i", 0.3879, 0.417, 0.5573], ["O", "2i", 0.4177, 0.7554, 0.2694]], "relaxed_in": "r²SCAN+U (U = 3 eV on Cu)", "starting_structure": "a measured one from the Crystallography Open Database"}, "ground_state": {"method": "r²SCAN+U", "program": "dft", "energy_above_hull_meV_per_atom": 0, "magnetic_order": "ferrimagnetic"}, "notes_on_the_results": {"notes": ["They are fitted to E = −Σ J e·e over pairs of unit vectors, so a positive J favours parallel spins. There are 62 couplings, out to 7.5 Å, which take in those of longer bonds. Of the couplings, 15 are too small to tell from none, and taken as none. The fit misses the energies by 0.01 meV per spin, where those energies span 5.4 meV per spin. One of the orders lies 0.26 meV per spin below the calculated order.", "All of one atom's couplings add up to: Cu1 +6.77, Cu2 +6.02, Cu3 +3.74, Cu4 +2.70 meV. In such a sum each counts as positive where it favours this order. In the model, parallel spins lie 5.1 meV per spin above this order, with the structure held.", "Cooled in UppASD, the model ends in a spiral or canted state, 0.67 meV per spin below this order. That gain is 21.7% of the cooled state's energy. In that state the Cu4–Cu4 pairs at 3.18 Å that are parallel in this order have a mean cosine of −0.93, and the Cu1–Cu1 pairs at 5.23 Å that are parallel in this order have a mean cosine of −0.72.", "In a classical Monte Carlo (UppASD) the cooled state orders at 11 K, against 30 K in mean field. Since that state isn't the collinear order that was calculated, neither of its temperatures is given as a value.", "The remaining notes are on the crystal's structure and ground state.", "Its opposed Cu moments are equal, as in an antiferromagnet, and it counts as ferrimagnetic only because no symmetry relates their sites."]}, "run_times": {"this_property": ["r²SCAN+U single point, 119 runs (spin-polarised): from 11 s (40 atoms, 3×3×3 k-mesh) to 75 s (80 atoms, 12 k-points) on 16 vCPUs (AMD EPYC), summing to 69 min.", "UppASD, classical Heisenberg Monte Carlo temperature scan with the model's ground state (8 spins and 82 couplings per cell, supercells of some thousands of spins): 29 s on 16 vCPUs (AMD EPYC).", "Together these used 19 vCPU-hours."]}}